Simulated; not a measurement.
{"material": "amorphous La₂Si₂O₇", "defect": "Re in place of Si", "method": "These results are calculated by density functional theory, in the hybrid HSE06 unless a key names another functional. The film is modelled by 6 periodic cells, with no surface, which were chosen from 8 for a low energy, a wide gap and few dangling bonds. First the learned potential PET-MAD-S 1.6 quenched them from the melt at about 70 K/ps, with springs to keep hot anions from pairing. r²SCAN then aged each by keeping whichever of over 100 local disturbances lowered it, and r²SCAN+rVV10 relaxed it to zero stress. Plain r²SCAN then relaxed its atoms once more. Each site is a random Si atom of a cell. The film only relaxes about the defect, and isn't melted or annealed with it, so an impurity that was there during growth may be bonded otherwise. Our plane-wave PAW DFT code relaxed each charge at fixed volume and spin, first in r²SCAN (500 eV) from distorted starts and from the neighbouring charges' structures, and then in HSE06 (450 eV) from the best of those, at Γ. Spin–orbit coupling and zero-point motion are left out. Charged cells have Kumagai and Oba's correction, and vertical levels that of Gake et al., both in our own code, with the film's dielectric constants from perturbation theory in r²SCAN, at Γ in one to three of its cells.", "known_error": "In our tests, mostly on vacancies, H and main-group guests in oxides and nitrides, a site's thermodynamic level in HSE06 moved by 0.05 eV in VASP at the same structures (root mean square), by 0.2 in a cell four times as large, and by 0.2 with 60% more starts, which moved a mean of six sites by 0.1. Most hardly moved, and a few by 1 eV or more. Those starts moved HSE06's vertical levels by 0.4 eV, and formation energies in both HSE06 and r²SCAN by 0.2, apart from two sites in Si₃N₄. Where we compared them, HSE06's gaps of such cells lay from about 1.5 eV under measured ones (SiO₂ and AlN) to about 1 over (Nb₂O₅), so whether a level near an edge is in a real film's gap isn't settled.", "check_against_measurements": "In HSE06, eleven vertical levels in amorphous oxides were 0.9 eV from measured absorption, photoemission and detrapping energies (root mean square), which misses our bar of 0.6, though an absorption also has the attraction that these leave out. The error in a change was 1.2 eV, against 2.1 for predicting none. HSE06's thermodynamic levels in two silicate glasses failed against redox potentials in melts: under 80% of pairs were in order, and changes were worse than predicting none. A melt compensates each charge and these cells don't, and the errors follow the defect's charge, by about 1 eV for each unit.", "definitions": "A level is the Fermi level at which two relaxed charges are equal in energy, whatever barrier lies between them. A vertical level keeps the atoms of its first charge, and has no attraction between electron and hole. Each method's edges are its own highest filled and lowest empty levels of the same cell with nothing added. They can be tail states, and they and the film's own traps can lie on the miscoordinated atoms that a fast quench leaves. U is the level at which a charge gains an electron less that at which it loses one. It is given only at sites where every carrier is on or beside the defect, and the spin on the Re changes in both steps with no bond between anions made or broken, so its mean needn't be the difference of the mean levels. A carrier counts as spread if under about half of it lies in a sphere of 15 atoms' volume. So small a cell can't hold a shallow, hydrogen-like state. A state with no unpaired electron is spin-restricted. Each method has its own state of each charge, which is the lowest that it found, except that one with a spread carrier has to be 0.7 eV lower to count, and one with a carrier trapped elsewhere 0.5 eV. Charges that weren't tried can be lower, as the film itself can trap further carriers. A bond is any contact within 0.45 Å of the covalent radii's sum that no third atom bridges at over 80°. Formation energies have the Fermi level at the method's own valence edge, and exchange atoms with hcp Re and Si. They leave out what the glass itself gained, where undoing the defect shows a gain. If the Re held all the change, its formal valence would be the charge plus 4. An atom's spin or share is that in its Voronoi cell.", "charges_tried": ["+3", "+2", "+1", "0", "−1"], "site": "5 of 6", "place_angstrom": [6.15, 1.7, 5.23], "bonds_of_the_Si_that_was_there_in_r2scan": "O at 1.60, O at 1.61, O at 1.61, O at 1.68 Å", "the_host_cells_atoms_by_number_of_bonds_in_r2scan": {"La": {"7": 4, "8": 13, "9": 3}, "O": {"2": 2, "3": 37, "4": 31}, "Si": {"4": 20}}, "structure_before_relaxing_made_from_the_r2scan_host": {"lattice_angstrom": [[11.786, 0.058, 0.11], [0.051, 11.281, -0.24], [0.107, -0.241, 11.636]], "positions_angstrom": {"La1": [4.78, 4.21, 3.66], "La2": [4.64, 8.33, 8.77], "La3": [4.33, 10.48, 3.99], "La4": [0.31, 7.92, 4.21], "La5": [5.18, 3.74, 9.41], "La6": [7.48, 11.22, 8.01], "La7": [5.59, -0.11, 11.48], "La8": [0.71, 4.44, 2.29], "La9": [8.58, 6.7, 8.09], "La10": [9.68, 0.58, 11.57], "La11": [11.52, 8.8, 8.54], "La12": [2.45, 5.19, 6.98], "La13": [11.77, 4.0, 9.86], "La14": [10.41, 7.96, 0.88], "La15": [6.3, 6.34, 0.72], "La16": [2.99, 0.35, 8.51], "La17": [12.07, 11.17, 2.31], "La18": [8.87, 5.41, 3.88], "La19": [8.49, 3.2, 6.7], "La20": [7.99, 10.57, 2.6], "O21": [4.79, 10.36, 1.65], "O22": [6.49, 4.02, 1.76], "O23": [2.78, 7.4, 10.29], "O24": [6.23, 8.9, 3.96], "O25": [8.56, 5.87, 1.37], "O26": [8.06, 9.65, 6.59], "O27": [0.55, 6.13, 5.84], "O28": [2.44, 9.76, 0.33], "O29": [11.92, 0.78, 7.49], "O30": [6.97, 8.13, 9.32], "O31": [4.5, 5.45, 10.89], "O32": [4.48, 1.74, 5.13], "O33": [2.77, 1.44, 0.52], "O34": [9.53, 3.14, 4.54], "O35": [11.97, 8.89, 2.26], "O36": [10.41, 8.49, 6.34], "O37": [2.8, 3.29, 2.46], "O38": [3.59, 2.59, 7.53], "O39": [2.21, 9.66, 9.34], "O40": [0.2, 4.15, 7.41], "O41": [1.77, 1.69, 9.85], "O42": [11.02, 6.5, 8.27], "O43": [6.56, 6.21, 3.85], "O44": [0.2, 0.73, 0.2], "O45": [4.75, 5.94, 8.18], "O46": [3.5, 8.15, 1.96], "O47": [9.35, 1.18, 7.39], "O48": [9.44, 8.17, 9.94], "O49": [12.16, 8.43, 10.85], "O50": [7.64, 8.42, 0.37], "O51": [4.57, 5.13, 5.78], "O52": [6.71, 3.13, 4.75], "O53": [9.6, 1.11, 2.65], "O54": [2.24, 4.91, 9.64], "O55": [4.41, 5.82, 2.05], "O56": [9.76, 5.34, 6.28], "O57": [11.77, 2.39, 3.24], "O58": [9.77, 10.25, 0.97], "O59": [2.67, 7.62, 7.2], "O60": [8.24, 7.52, 5.2], "O61": [10.84, 5.45, 0.23], "O62": [4.05, 9.81, 6.74], "O63": [7.81, 10.37, 10.43], "O64": [10.66, 1.94, 9.59], "O65": [0.79, 3.28, 0.23], "O66": [5.9, 7.36, 6.23], "O67": [2.18, 6.11, 0.66], "O68": [10.77, 6.39, 3.15], "O69": [6.58, 1.52, 6.77], "O70": [6.47, 0.42, 4.32], "O71": [4.89, 1.89, 2.09], "O72": [7.13, 4.95, 10.31], "O73": [6.96, 5.07, 7.14], "O74": [2.68, 8.84, 4.7], "O75": [7.47, 2.58, 9.24], "O76": [2.68, 0.6, 3.01], "O77": [1.42, 9.88, 6.72], "O78": [2.5, 3.5, 5.28], "O79": [9.9, 3.74, 2.1], "O80": [10.26, 10.76, 8.91], "O81": [7.21, 1.38, 1.05], "O82": [5.1, -0.34, 9.29], "O83": [2.03, 6.26, 3.23], "O84": [5.51, 2.39, 11.3], "O85": [0.24, 10.82, 4.57], "O86": [9.04, 3.42, 11.34], "O87": [2.29, 0.83, 6.03], "O88": [9.29, 4.47, 8.9], "O89": [9.38, 9.58, 4.1], "O90": [4.91, 8.66, 11.22], "Si91": [6.12, 2.6, 1.15], "Si92": [6.63, 7.56, 4.73], "Si93": [2.94, 5.83, 10.77], "Si94": [0.93, 11.26, 5.9], "Si95": [3.02, 6.6, 2.03], "Si96": [10.56, 0.88, 8.4], "Si97": [10.17, 2.49, 3.23], "Si98": [5.58, 5.83, 6.78], "Si99": [3.16, 2.26, 5.98], "Si100": [2.76, 8.93, 6.3], "Si101": [3.22, 1.8, 2.07], "Si102": [3.91, 9.25, 0.87], "Si103": [1.92, 8.78, 10.65], "Si104": [1.44, 1.59, 11.42], "Si105": [9.08, 8.95, 5.56], "Si106": [8.24, 3.81, 9.94], "Si107": [8.0, 8.72, 10.49], "Si108": [11.24, 5.53, 6.93], "Si109": [9.53, 4.71, 0.82], "Re110": [6.15, 1.7, 5.23]}}, "gap_in_hse06_ev": 5.53, "gap_in_r2scan_ev": 4.51, "levels": [{"charges": "+3/+2", "above_valence_edge_in_hse06_ev": 1.16, "below_conduction_edge_in_hse06_ev": 4.37, "above_valence_edge_in_r2scan_ev": 0.83}, {"charges": "+2/+1", "above_valence_edge_in_hse06_ev": 2.09, "below_conduction_edge_in_hse06_ev": 3.44, "above_valence_edge_in_r2scan_ev": 1.67}, {"charges": "+1/0", "above_valence_edge_in_hse06_ev": 3.08, "below_conduction_edge_in_hse06_ev": 2.45, "above_valence_edge_in_r2scan_ev": 2.68}, {"charges": "0/−1", "above_valence_edge_in_hse06_ev": 3.52, "below_conduction_edge_in_hse06_ev": 2.01, "above_valence_edge_in_r2scan_ev": 2.95}], "vertical_levels": [{"from_charge": "+3", "to_charge": "+2", "above_valence_edge_in_hse06_ev": 2.32, "below_conduction_edge_in_hse06_ev": 3.21}, {"from_charge": "+2", "to_charge": "+3", "above_valence_edge_in_hse06_ev": -0.08, "below_conduction_edge_in_hse06_ev": 5.61, "notes_on_hse06": ["Here it lies within the valence band."]}, {"from_charge": "+2", "to_charge": "+1", "above_valence_edge_in_hse06_ev": 3.28, "below_conduction_edge_in_hse06_ev": 2.25}, {"from_charge": "+1", "to_charge": "+2", "above_valence_edge_in_hse06_ev": 0.85, "below_conduction_edge_in_hse06_ev": 4.68}, {"from_charge": "+1", "to_charge": "0", "above_valence_edge_in_hse06_ev": 4.74, "below_conduction_edge_in_hse06_ev": 0.79}, {"from_charge": "0", "to_charge": "+1", "above_valence_edge_in_hse06_ev": 1.5, "below_conduction_edge_in_hse06_ev": 4.03}, {"from_charge": "0", "to_charge": "−1", "above_valence_edge_in_hse06_ev": 4.97, "below_conduction_edge_in_hse06_ev": 0.56}, {"from_charge": "−1", "to_charge": "0", "above_valence_edge_in_hse06_ev": 2.11, "below_conduction_edge_in_hse06_ev": 3.42}], "u_by_charge_in_hse06_ev": {"+2": 0.93, "+1": 0.99, "0": 0.44}, "states_in_hse06": [{"charge": "+3", "unpaired_electrons": 0, "lowest_of_the_charges_tried_at_fermi_levels": "below 1.16 eV", "formation_energy_in_r2scan_ev": 1.3, "correction_included_in_hse06_ev": 1.44, "bonds_of_the_added_Re": "O at 1.72, O at 1.72, O at 1.74, O at 1.93, O at 1.94 Å", "other_minima": [{"uncorrected_energy_over_this_in_hse06_ev": 0.73, "unpaired_electrons": 2, "carriers": "some trapped elsewhere in the film"}], "unpaired_electrons_tried_in_either_method": [0, 2], "starts": {"HSE06": 3, "r²SCAN": 16}, "largest_force_ev_per_angstrom": 0.02, "relaxed_positions_of_atoms_that_moved_over_0.15_angstrom": {"La1": [4.55, 4.51, 3.49], "La2": [4.74, 8.2, 8.92], "La6": [7.96, 11.13, 7.84], "La7": [5.71, -0.26, 11.68], "La8": [0.55, 4.33, 2.27], "La9": [8.46, 6.64, 8.51], "La10": [9.6, 0.83, 11.48], "La14": [10.41, 7.68, 0.9], "La15": [6.19, 6.5, 0.55], "La16": [3.09, 0.2, 8.65], "La18": [8.95, 5.7, 3.98], "La19": [9.1, 3.43, 7.0], "La20": [8.59, 10.21, 2.96], "O21": [4.55, 10.27, 1.73], "O22": [6.07, 4.2, 1.45], "O24": [6.08, 9.0, 4.17], "O26": [8.57, 8.85, 7.51], "O27": [0.61, 6.34, 5.96], "O28": [2.52, 9.92, 0.06], "O29": [12.16, 0.7, 7.45], "O30": [7.01, 7.9, 10.03], "O32": [4.87, 1.64, 5.11], "O33": [2.58, 1.41, 0.66], "O34": [8.53, 1.56, 3.9], "O35": [10.81, 9.19, 2.65], "O36": [10.7, 8.69, 6.05], "O38": [4.01, 2.32, 7.57], "O39": [1.84, 9.61, 9.24], "O40": [-0.02, 4.28, 7.37], "O42": [11.02, 6.65, 8.42], "O43": [6.65, 6.34, 3.89], "O44": [0.11, 0.7, 0.05], "O45": [5.0, 5.85, 8.16], "O46": [2.72, 8.3, 1.93], "O47": [9.61, 1.22, 7.26], "O48": [9.54, 8.16, 10.23], "O49": [12.14, 8.4, 11.1], "O50": [8.06, 8.85, 0.78], "O51": [4.67, 5.22, 5.7], "O52": [6.68, 3.34, 4.12], "O53": [11.27, 2.11, 3.21], "O55": [4.35, 6.3, 2.03], "O56": [9.73, 5.76, 6.41], "O57": [9.74, 3.61, 4.76], "O58": [9.78, 11.48, 1.59], "O59": [2.88, 7.49, 7.3], "O60": [8.36, 7.93, 4.92], "O61": [10.74, 5.25, 0.42], "O62": [4.17, 9.69, 6.88], "O64": [10.83, 2.09, 9.44], "O66": [6.24, 7.29, 6.35], "O68": [10.91, 6.38, 3.04], "O69": [7.2, 1.6, 6.29], "O70": [6.42, 0.26, 3.72], "O73": [7.12, 4.87, 7.0], "O74": [2.84, 8.63, 4.79], "O75": [7.65, 2.48, 9.19], "O76": [2.66, 0.71, 3.14], "O77": [1.56, 9.76, 6.68], "O78": [2.81, 3.36, 5.4], "O79": [9.47, 3.66, 2.26], "O80": [10.26, 10.92, 8.86], "O81": [7.12, 1.63, 0.91], "O82": [5.01, -0.73, 9.6], "O83": [1.97, 6.08, 3.18], "O84": [5.27, 2.23, 11.15], "O85": [0.57, 10.78, 4.48], "O86": [8.93, 3.34, 11.43], "O87": [2.61, 0.69, 6.06], "O88": [9.38, 4.51, 9.15], "O89": [8.61, 10.42, 5.47], "O90": [4.86, 8.25, 11.59], "Si91": [5.89, 2.7, 0.96], "Si94": [1.18, 11.16, 5.87], "Si95": [2.8, 6.66, 1.95], "Si96": [10.8, 0.95, 8.32], "Si97": [9.79, 2.6, 3.52], "Si98": [5.78, 5.73, 6.73], "Si99": [3.52, 2.11, 6.04], "Si100": [2.92, 8.8, 6.39], "Si102": [3.7, 9.18, 0.94], "Si105": [9.13, 8.98, 5.98], "Si107": [8.16, 8.81, 10.78], "Si108": [11.23, 5.81, 7.02], "Si109": [9.34, 4.64, 0.94], "Re110": [6.74, 1.7, 4.63]}}, {"charge": "+2", "unpaired_electrons": 1, "carriers": "on or beside the defect", "lowest_of_the_charges_tried_at_fermi_levels": "above 1.16 eV and below 2.09 eV", "formation_energy_in_r2scan_ev": 2.13, "correction_included_in_hse06_ev": 0.75, "bonds_of_the_added_Re": "O at 1.74, O at 1.75, O at 1.80, O at 1.99, O at 2.02 Å", "atoms_with_most_spin": [{"atom": "Re110", "spin": 0.66}, {"atom": "O69", "spin": 0.18, "from_the_added_atom_angstrom": 1.8, "bonds": "Re at 1.80, La at 2.46, La at 2.59 Å"}], "other_minima": [{"uncorrected_energy_over_this_in_hse06_ev": 0.24, "unpaired_electrons": 1}, {"uncorrected_energy_over_this_in_hse06_ev": 0.36, "unpaired_electrons": 1}], "unpaired_electrons_tried_in_either_method": [1], "starts": {"HSE06": 4, "r²SCAN": 18}, "largest_force_ev_per_angstrom": 0.051, "relaxed_positions_of_atoms_that_moved_over_0.15_angstrom": {"La1": [4.63, 4.46, 3.53], "La2": [4.69, 8.22, 8.94], "La6": [7.96, 11.17, 7.74], "La7": [5.71, -0.26, 11.69], "La8": [0.56, 4.32, 2.27], "La9": [8.45, 6.62, 8.5], "La10": [9.6, 0.8, 11.46], "La14": [10.39, 7.69, 0.9], "La15": [6.19, 6.48, 0.54], "La16": [3.07, 0.23, 8.65], "La17": [12.14, 11.26, 2.21], "La18": [8.95, 5.68, 3.93], "La19": [8.87, 3.39, 6.84], "La20": [8.61, 10.27, 2.99], "O21": [4.54, 10.27, 1.74], "O22": [6.11, 4.19, 1.46], "O24": [6.08, 9.0, 4.22], "O26": [8.57, 8.82, 7.5], "O27": [0.54, 6.3, 5.91], "O28": [2.47, 9.88, 0.12], "O29": [12.17, 0.78, 7.46], "O30": [6.98, 7.89, 10.01], "O32": [4.82, 1.67, 5.07], "O33": [2.6, 1.42, 0.64], "O34": [8.63, 1.53, 3.89], "O35": [10.86, 9.17, 2.66], "O36": [10.72, 8.66, 6.05], "O38": [3.98, 2.35, 7.58], "O39": [1.86, 9.6, 9.26], "O40": [0.06, 4.29, 7.38], "O42": [10.98, 6.63, 8.38], "O43": [6.65, 6.35, 3.9], "O44": [0.14, 0.69, 0.05], "O46": [2.75, 8.26, 1.96], "O47": [9.63, 1.31, 7.31], "O48": [9.52, 8.14, 10.21], "O49": [12.11, 8.38, 11.08], "O50": [8.03, 8.83, 0.76], "O51": [4.62, 5.29, 5.69], "O52": [6.82, 3.42, 4.26], "O53": [11.31, 2.11, 3.13], "O55": [4.37, 6.24, 2.05], "O56": [9.68, 5.69, 6.4], "O57": [9.85, 3.64, 4.71], "O58": [9.81, 11.41, 1.54], "O59": [2.78, 7.52, 7.29], "O60": [8.38, 7.92, 4.92], "O61": [10.74, 5.27, 0.38], "O62": [4.15, 9.69, 6.91], "O64": [10.86, 2.03, 9.54], "O66": [6.25, 7.29, 6.38], "O68": [10.9, 6.37, 3.01], "O69": [7.12, 1.54, 6.34], "O70": [6.46, 0.25, 3.68], "O73": [6.98, 4.86, 7.11], "O74": [2.81, 8.71, 4.79], "O75": [7.59, 2.46, 9.19], "O76": [2.66, 0.71, 3.11], "O78": [2.79, 3.38, 5.41], "O79": [9.5, 3.66, 2.22], "O80": [10.28, 10.9, 8.81], "O81": [7.13, 1.63, 0.87], "O82": [4.94, -0.73, 9.65], "O83": [1.97, 6.07, 3.2], "O84": [5.28, 2.25, 11.13], "O85": [0.52, 10.84, 4.49], "O87": [2.6, 0.71, 6.06], "O89": [8.69, 10.41, 5.48], "O90": [4.84, 8.24, 11.6], "Si91": [5.91, 2.7, 0.93], "Si94": [1.17, 11.21, 5.87], "Si95": [2.82, 6.63, 1.98], "Si96": [10.81, 0.98, 8.34], "Si97": [9.83, 2.59, 3.5], "Si99": [3.53, 2.13, 6.03], "Si100": [2.88, 8.84, 6.39], "Si102": [3.69, 9.17, 0.96], "Si105": [9.15, 8.96, 5.98], "Si107": [8.14, 8.79, 10.76], "Si108": [11.19, 5.76, 7.0], "Si109": [9.35, 4.63, 0.9], "Re110": [6.75, 1.71, 4.59]}}, {"charge": "+1", "unpaired_electrons": 2, "carriers": "on or beside the defect", "lowest_of_the_charges_tried_at_fermi_levels": "above 2.09 eV and below 3.08 eV", "formation_energy_in_r2scan_ev": 3.8, "correction_included_in_hse06_ev": 0.27, "bonds_of_the_added_Re": "O at 1.81, O at 1.81, O at 1.82, O at 2.05, O at 2.06 Å", "atoms_with_most_spin": [{"atom": "Re110", "spin": 1.37}, {"atom": "O69", "spin": 0.15, "from_the_added_atom_angstrom": 1.8, "bonds": "Re at 1.81, La at 2.40, La at 2.58 Å"}, {"atom": "O52", "spin": 0.14, "from_the_added_atom_angstrom": 1.8, "bonds": "Re at 1.81, La at 2.46, La at 2.93 Å"}, {"atom": "O70", "spin": 0.1, "from_the_added_atom_angstrom": 1.8, "bonds": "Re at 1.82, La at 2.36, La at 2.48 Å"}], "other_minima": [{"uncorrected_energy_over_this_in_hse06_ev": 0.26, "unpaired_electrons": 2}, {"uncorrected_energy_over_this_in_hse06_ev": 0.4, "unpaired_electrons": 0}, {"uncorrected_energy_over_this_in_hse06_ev": 0.6, "unpaired_electrons": 0}], "unpaired_electrons_tried_in_either_method": [0, 2], "starts": {"HSE06": 5, "r²SCAN": 21}, "largest_force_ev_per_angstrom": 0.029, "relaxed_positions_of_atoms_that_moved_over_0.15_angstrom": {"La1": [4.73, 4.39, 3.54], "La2": [4.66, 8.25, 8.95], "La4": [0.48, 7.94, 4.16], "La6": [7.97, 11.17, 7.73], "La7": [5.71, -0.28, 11.71], "La8": [0.56, 4.31, 2.29], "La9": [8.45, 6.61, 8.5], "La10": [9.59, 0.79, 11.47], "La14": [10.37, 7.72, 0.92], "La15": [6.19, 6.49, 0.55], "La16": [3.07, 0.26, 8.65], "La18": [8.92, 5.64, 3.92], "La19": [8.82, 3.38, 6.79], "La20": [8.49, 10.35, 3.03], "O21": [4.51, 10.26, 1.74], "O22": [6.12, 4.18, 1.4], "O24": [6.14, 9.06, 4.21], "O26": [8.6, 8.81, 7.49], "O27": [0.53, 6.29, 5.9], "O28": [2.43, 9.85, 0.15], "O29": [12.17, 0.81, 7.47], "O30": [6.95, 7.9, 9.97], "O32": [4.79, 1.77, 5.06], "O33": [2.58, 1.42, 0.62], "O34": [8.7, 1.52, 3.9], "O35": [11.03, 9.14, 2.6], "O36": [10.75, 8.66, 6.04], "O38": [3.95, 2.41, 7.58], "O39": [1.89, 9.6, 9.27], "O40": [0.07, 4.29, 7.39], "O42": [10.97, 6.64, 8.37], "O43": [6.65, 6.4, 3.86], "O44": [0.12, 0.68, 0.05], "O46": [2.77, 8.21, 1.96], "O47": [9.64, 1.34, 7.32], "O48": [9.5, 8.13, 10.21], "O49": [12.09, 8.36, 11.03], "O50": [7.96, 8.8, 0.74], "O51": [4.63, 5.3, 5.68], "O52": [6.92, 3.51, 4.23], "O53": [11.33, 2.1, 3.08], "O55": [4.38, 6.19, 2.07], "O56": [9.67, 5.67, 6.4], "O57": [9.94, 3.65, 4.71], "O58": [9.79, 11.31, 1.51], "O60": [8.41, 7.92, 4.9], "O61": [10.75, 5.3, 0.37], "O62": [4.16, 9.72, 6.93], "O64": [10.85, 2.03, 9.56], "O66": [6.27, 7.31, 6.35], "O67": [2.13, 5.98, 0.6], "O68": [10.88, 6.36, 3.01], "O69": [7.07, 1.52, 6.43], "O70": [6.46, 0.3, 3.6], "O71": [4.82, 1.95, 1.94], "O73": [6.96, 4.87, 7.14], "O74": [2.84, 8.78, 4.77], "O75": [7.58, 2.48, 9.19], "O76": [2.67, 0.73, 3.1], "O78": [2.73, 3.42, 5.43], "O79": [9.53, 3.66, 2.22], "O80": [10.29, 10.9, 8.79], "O81": [7.13, 1.64, 0.8], "O82": [4.9, -0.71, 9.68], "O83": [1.96, 6.06, 3.2], "O84": [5.27, 2.26, 11.07], "O85": [0.51, 10.9, 4.5], "O87": [2.6, 0.75, 6.06], "O89": [8.71, 10.41, 5.49], "O90": [4.83, 8.25, 11.6], "Si91": [5.91, 2.7, 0.87], "Si92": [6.71, 7.7, 4.78], "Si94": [1.17, 11.25, 5.87], "Si95": [2.85, 6.58, 1.99], "Si96": [10.81, 0.99, 8.35], "Si97": [9.87, 2.58, 3.5], "Si99": [3.52, 2.18, 6.02], "Si100": [2.89, 8.89, 6.37], "Si102": [3.67, 9.15, 0.97], "Si105": [9.18, 8.95, 5.98], "Si107": [8.11, 8.78, 10.75], "Si108": [11.19, 5.75, 7.0], "Si109": [9.37, 4.64, 0.9], "Re110": [6.8, 1.75, 4.65]}}, {"charge": "0", "unpaired_electrons": 1, "carriers": "on or beside the defect", "lowest_of_the_charges_tried_at_fermi_levels": "above 3.08 eV and below 3.52 eV", "formation_energy_in_r2scan_ev": 6.48, "bonds_of_the_added_Re": "O at 1.72, O at 1.85, O at 1.87, O at 2.02 Å", "atoms_with_most_spin": [{"atom": "Re110", "spin": 0.71}, {"atom": "O70", "spin": 0.11, "from_the_added_atom_angstrom": 1.8, "bonds": "Re at 1.85, La at 2.33, La at 2.40 Å"}, {"atom": "O69", "spin": 0.1, "from_the_added_atom_angstrom": 1.9, "bonds": "Re at 1.87, La at 2.53, La at 2.53, La at 2.79 Å"}], "other_minima": [{"uncorrected_energy_over_this_in_hse06_ev": 0.4, "unpaired_electrons": 1}, {"uncorrected_energy_over_this_in_hse06_ev": 0.6, "unpaired_electrons": 3}], "unpaired_electrons_tried_in_either_method": [1, 3], "starts": {"HSE06": 5, "r²SCAN": 23}, "largest_force_ev_per_angstrom": 0.014, "relaxed_positions_of_atoms_that_moved_over_0.15_angstrom": {"La1": [4.67, 4.12, 3.6], "La2": [4.64, 7.73, 8.89], "La3": [4.25, 10.44, 3.85], "La4": [0.46, 7.9, 4.17], "La5": [5.35, 3.19, 9.18], "La9": [8.59, 6.79, 7.97], "La10": [9.46, 0.54, 11.66], "La11": [11.26, 9.03, 8.6], "La12": [2.59, 4.99, 6.92], "La14": [10.22, 7.96, 0.91], "La15": [6.29, 6.18, 0.67], "La16": [2.92, 0.2, 8.67], "La19": [8.94, 3.25, 6.91], "La20": [7.98, 10.68, 2.8], "O21": [4.55, 10.37, 1.51], "O23": [2.47, 7.42, 10.27], "O24": [6.26, 9.04, 4.1], "O26": [8.36, 9.35, 7.11], "O27": [0.75, 6.2, 5.82], "O28": [2.11, 9.67, 0.4], "O29": [11.57, 0.03, 7.42], "O30": [6.9, 7.86, 9.36], "O31": [4.47, 5.9, 10.7], "O32": [4.41, 1.03, 5.72], "O33": [2.6, 1.4, 0.48], "O34": [9.67, 3.19, 4.63], "O35": [11.68, 8.98, 2.31], "O36": [10.63, 8.53, 6.17], "O38": [3.41, 2.54, 7.67], "O39": [1.69, 9.74, 9.43], "O40": [0.31, 4.35, 7.43], "O41": [1.47, 1.59, 9.81], "O42": [11.05, 6.72, 8.22], "O43": [6.67, 6.37, 3.77], "O44": [-0.03, 0.75, 0.23], "O45": [5.03, 5.49, 8.04], "O46": [3.66, 8.0, 1.57], "O47": [9.12, 0.92, 7.11], "O49": [11.86, 8.37, 10.91], "O50": [7.43, 8.33, 0.32], "O51": [4.68, 5.15, 5.59], "O52": [7.0, 3.24, 4.63], "O55": [4.41, 5.67, 1.96], "O56": [9.93, 5.46, 6.27], "O58": [9.44, 10.25, 0.99], "O59": [2.94, 7.32, 7.22], "O60": [8.34, 7.69, 5.15], "O62": [4.11, 9.6, 7.26], "O63": [7.53, 10.27, 10.3], "O64": [10.66, 2.31, 8.62], "O67": [2.18, 5.95, 0.57], "O69": [6.41, 2.11, 7.15], "O70": [6.17, 0.54, 4.03], "O72": [7.04, 4.67, 10.4], "O73": [7.27, 5.07, 6.76], "O74": [3.04, 8.73, 4.87], "O75": [7.78, 2.39, 9.37], "O77": [1.56, 9.58, 6.75], "O78": [2.82, 3.22, 5.22], "O80": [9.96, 11.12, 9.12], "O82": [5.11, 0.6, 9.29], "O83": [2.07, 6.33, 3.08], "O85": [0.55, 10.52, 4.49], "O86": [9.21, 3.38, 11.36], "O87": [2.01, 0.79, 6.34], "O88": [9.25, 4.62, 9.02], "O89": [9.19, 10.1, 4.54], "O90": [4.51, 9.11, 10.85], "Si94": [0.94, 10.89, 5.95], "Si95": [3.07, 6.51, 1.86], "Si96": [10.35, 0.83, 8.17], "Si98": [5.78, 5.67, 6.6], "Si99": [3.16, 1.99, 6.16], "Si100": [2.99, 8.74, 6.47], "Si102": [3.69, 9.32, 0.66], "Si103": [1.59, 8.75, 10.68], "Si104": [1.24, 1.54, 11.4], "Si105": [9.17, 9.05, 5.73], "Si107": [7.83, 8.65, 10.46], "Si108": [11.39, 5.75, 6.93], "Re110": [6.2, 1.87, 5.31]}}, {"charge": "−1", "unpaired_electrons": 2, "carriers": "on or beside the defect", "lowest_of_the_charges_tried_at_fermi_levels": "above 3.52 eV", "formation_energy_in_r2scan_ev": 9.43, "correction_included_in_hse06_ev": -0.03, "bonds_of_the_added_Re": "O at 1.82, O at 1.85, O at 1.96, O at 2.08 Å", "atoms_with_most_spin": [{"atom": "Re110", "spin": 1.4}, {"atom": "O52", "spin": 0.14, "from_the_added_atom_angstrom": 1.8, "bonds": "Re at 1.82, La at 2.49, La at 2.63, La at 3.04 Å"}, {"atom": "O69", "spin": 0.14, "from_the_added_atom_angstrom": 2.0, "bonds": "Re at 1.96, La at 2.40, La at 2.55, La at 2.56 Å"}, {"atom": "O70", "spin": 0.12, "from_the_added_atom_angstrom": 1.9, "bonds": "Re at 1.85, La at 2.33, La at 2.36 Å"}], "other_minima": [{"uncorrected_energy_over_this_in_hse06_ev": 0.5, "unpaired_electrons": 0}], "unpaired_electrons_tried_in_either_method": [0, 2, 4], "starts": {"HSE06": 2, "r²SCAN": 23}, "largest_force_ev_per_angstrom": 0.036, "relaxed_positions_of_atoms_that_moved_over_0.15_angstrom": {"La2": [4.58, 7.73, 8.86], "La5": [5.24, 3.12, 9.19], "La8": [0.7, 4.57, 2.13], "La10": [9.47, 0.58, 11.61], "La11": [11.19, 8.95, 8.56], "La12": [2.54, 4.92, 6.88], "La13": [11.69, 4.14, 9.81], "La14": [10.16, 8.05, 0.94], "La15": [6.28, 6.11, 0.54], "La16": [2.96, 0.1, 8.6], "La17": [12.27, 11.29, 2.31], "La19": [8.71, 3.25, 6.63], "La20": [8.07, 10.83, 2.88], "O21": [4.42, 10.43, 1.5], "O23": [2.46, 7.38, 10.3], "O24": [6.28, 9.02, 4.07], "O26": [8.45, 9.25, 7.25], "O28": [2.05, 9.67, 0.35], "O29": [11.6, 0.05, 7.53], "O30": [6.84, 7.69, 9.38], "O31": [4.46, 5.84, 10.66], "O32": [4.43, 0.83, 5.98], "O33": [2.35, 1.35, 0.93], "O34": [9.77, 3.21, 4.55], "O35": [11.64, 9.11, 2.33], "O36": [10.65, 8.5, 6.14], "O37": [2.75, 3.45, 2.52], "O38": [3.37, 2.53, 7.7], "O39": [1.64, 9.64, 9.35], "O41": [1.98, 1.42, 10.06], "O43": [6.67, 6.33, 3.85], "O44": [-0.06, 0.79, 0.21], "O45": [4.94, 5.5, 8.02], "O46": [3.63, 8.02, 1.51], "O48": [9.27, 8.1, 9.99], "O49": [11.82, 8.32, 10.9], "O50": [7.34, 8.25, 0.3], "O51": [4.58, 5.29, 5.57], "O52": [7.05, 3.25, 4.77], "O57": [11.91, 2.46, 3.14], "O58": [9.25, 10.24, 0.96], "O59": [2.82, 7.28, 7.2], "O60": [8.34, 7.71, 5.16], "O62": [4.09, 9.48, 7.21], "O63": [7.46, 10.15, 10.22], "O64": [10.96, 2.02, 9.33], "O65": [0.69, 3.31, 0.09], "O67": [2.23, 5.9, 0.57], "O69": [6.46, 2.28, 7.31], "O70": [6.13, 0.57, 4.04], "O71": [4.75, 1.97, 2.14], "O72": [7.03, 4.5, 10.3], "O73": [7.19, 5.16, 6.75], "O74": [2.99, 8.67, 4.82], "O75": [7.85, 2.02, 9.74], "O76": [2.7, 0.76, 3.35], "O77": [1.53, 9.58, 6.68], "O78": [2.98, 3.15, 5.23], "O80": [9.95, 10.94, 9.16], "O81": [7.11, 1.33, 1.16], "O82": [5.16, 0.53, 9.26], "O83": [2.05, 6.4, 3.03], "O85": [0.44, 10.6, 4.51], "O86": [9.25, 3.43, 11.38], "O87": [1.96, 0.83, 6.35], "O88": [9.18, 4.3, 8.89], "O89": [9.1, 10.2, 4.74], "O90": [4.46, 9.13, 10.81], "Si94": [0.89, 10.93, 5.97], "Si95": [3.1, 6.53, 1.85], "Si97": [10.32, 2.56, 3.2], "Si98": [5.7, 5.74, 6.6], "Si99": [3.22, 1.92, 6.19], "Si100": [2.92, 8.67, 6.42], "Si101": [3.09, 1.9, 2.28], "Si102": [3.64, 9.35, 0.63], "Si103": [1.54, 8.71, 10.64], "Si104": [1.28, 1.55, 11.48], "Si105": [9.17, 9.03, 5.81], "Si106": [8.3, 3.54, 10.02], "Si107": [7.77, 8.55, 10.45], "Re110": [6.18, 1.79, 5.42]}}]}